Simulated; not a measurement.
{"formula": "RuMo2S4", "space_group": "P-1", "property": "Mössbauer parameters", "of": {"nucleus": "99Ru"}, "method": {"name": "r²SCAN", "program": "dft", "known_error": "In our tests its isomer shifts missed 11 measured ones by 0.06 mm/s on average, of a range of 1.9."}, "notes": ["The parameters are for atoms at rest. Velocities are for the γ ray of 89.4 keV. The coupling is eQVzz, for the excited level's tabulated quadrupole moment Q of +231 mb (Stone, IAEA, INDC(NDS)-0833, 2021).", "The isomer shift is against Ru metal, from the density at the nucleus by a straight line that is fitted to the measured shifts of 11 sites. Four of those are complex ions, which we calculated in salts of our own choice. We haven't compared this nucleus's calculated couplings with measured ones.", "Where the asymmetry is near 1, the signs and Vzz's axis say little."], "structure": {"cell": {"a": 6.477, "b": 6.471, "c": 6.571, "alpha": 94.48, "beta": 91.82, "gamma": 93.96}, "sites": [["Ru", "2i", 0.0918, 0.4474, 0.2662], ["Mo", "2i", 0.0442, 0.2298, 0.9043], ["Mo", "2i", 0.2697, 0.5887, 0.9448], ["S", "2i", 0.1222, 0.8674, 0.7773], ["S", "2i", 0.2101, 0.3819, 0.6205], ["S", "2i", 0.2814, 0.7726, 0.279], ["S", "2i", 0.3661, 0.276, 0.1142]], "relaxed_in": "r²SCAN", "starting_structure": "a guess, made by putting other elements into another crystal's structure, and relaxing or resizing it with learned potentials"}, "values": {"sites": {"Ru": {"isomer_shift_mm_per_s": -0.33, "quadrupole_coupling_mm_per_s": -0.26, "Vzz_1e21_V_per_m2": -3.33, "asymmetry": 0.9, "Vzz_axis": "towards a neighbouring S"}}}, "ground_state": {"method": "r²SCAN", "program": "dft", "energy_above_hull_meV_per_atom": 5, "magnetic_order": "none"}, "notes_on_the_results": {"notes": ["By Löwdin's projections, Ru's d orbitals hold 7.12 electrons, and dxy + dx²−y² − (dxz + dyz)/2 − dz² is +0.01, with z along the axis of Vzz. These counts move charge from anions to cations, so they compare only between sites with like neighbours, and to about 0.03 electron. A positive imbalance makes Vzz more positive, but uneven p orbitals, which aren't counted, often outweigh it.", "The remaining notes are on the crystal's structure and ground state.", "At its size, the gap in r²SCAN is typically 20 to 40% too narrow, by our tests, and can be under half the real one."]}, "run_times": {"this_property": ["r²SCAN single point with electric field gradients (14 atoms, 150 k-points): 10 s on 16 vCPUs (AMD EPYC).", "r²SCAN single point (14 atoms, 150 k-points): 16 s on 16 vCPUs (AMD EPYC).", "Together these used 6.9 vCPU-minutes."]}}